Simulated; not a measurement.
{"formula": "K2CdSb(SH)S3", "space_group": "P-1", "property": "surface energy and band edges", "of": {"face": "(0 1 1)", "termination": "SH, with K at 0.17 Å beneath it as cut"}, "method": {"name": "r²SCAN+rVV10 on a slab, with HSE06 for the band edges that are marked so", "program": "dft", "known_error": "In our tests on ten faces, ionisation energies were on average 0.4 eV off in HSE06 and 0.8 in r²SCAN, and up to 1.1 and 1.7 too low (MgO), and seven faces' affinities 0.3 and 0.4 eV off on average, and up to 0.9 and 1.2; the surface energy is untested."}, "notes": ["The cut parts a slightly buckled plane of atoms, and a face that ends in the whole plane can have very different values.", "The cut breaks 16.4 K–S (3.21 to 3.47 Å) bonds per nm², for the two new faces together.", "The slab is bare and stoichiometric. A learned potential (PET-OMat) chose its cut and starting positions, from which r²SCAN+rVV10 relaxed it, with its middle held. A reconstruction may have been missed.", "The values leave out spin–orbit coupling.", "The remaining notes are on the crystal's structure and ground state.", "The gap in r²SCAN+rVV10 is typically 20 to 30% too narrow, by our tests."], "caution": "Some of these results are doubtful; see the notes after them.", "values": {"surface_energy_J_per_m2": 0.32, "ionisation_energy_eV": 5.13, "electron_affinity_eV": 2.07, "ionisation_energy_hse06_eV": 5.46, "electron_affinity_hse06_eV": 1.84, "gap_at_face_eV": 3.06, "tensile_surface_stress_averaged_over_directions_N_per_m": 0.2, "outer_atoms_move_out_from_slab_middle_A": {"S": -0.2, "H": -1.07}}, "structure": {"cell": {"a": 7.195, "b": 7.477, "c": 8.756, "alpha": 77.16, "beta": 88.62, "gamma": 87.39}, "sites": [["K", "2i", 0.203, 0.1533, 0.0564], ["K", "2i", 0.2613, 0.8798, 0.5741], ["Cd", "2i", 0.2591, 0.6157, 0.2042], ["Sb", "2i", 0.2605, 0.3786, 0.6146], ["H", "2i", 0.3842, 0.6365, 0.8766], ["S", "2i", 0.0012, 0.1841, 0.7065], ["S", "2i", 0.2064, 0.602, 0.9217], ["S", "2i", 0.3133, 0.2923, 0.362], ["S", "2i", 0.4892, 0.1658, 0.7631]], "relaxed_in": "r²SCAN+rVV10", "starting_structure": "a calculated one from the Open Quantum Materials Database", "slab": {"atoms": 54, "thickness_A": 18.8, "surface_cell": {"a": 7.2, "b": 10.17, "gamma": 89.3}}}, "ground_state": {"method": "r²SCAN+rVV10", "program": "dft", "energy_above_hull_meV_per_atom": 0, "magnetic_order": "none"}, "notes_on_the_results": {"notes": ["Relaxing moves H atoms by up to 1.6 Å, so the values are of a face that has rearranged, and may no longer end as it was cut.", "Another cut of this face gives 0.34 J/m²."]}, "run_times": {"this_property": ["The learned potential PET-OMat, first guess at the structure, which DFT may not use (18 atoms): 12 s on 4 vCPUs (AMD EPYC).", "The learned potential PET-OMat, screening and relaxations of candidate slabs, 3 runs (at most 128 atoms): from 83 s (1 face) to 13 min (16 faces) on 16 vCPUs, summing to 16 min.", "r²SCAN+rVV10 relaxation in a fixed cell, 10 runs (cell with vacuum): from 28 s (36 atoms, 6 k-points, 6 steps) to 46 s (36 atoms, 9 k-points, 6 steps) on 16 vCPUs (AMD EPYC), summing to 6.1 min.", "r²SCAN+rVV10 single point, 18 runs: from 6 s (18 atoms, 24 k-points) to 30 s (54 atoms, 9 k-points, cell with vacuum) on 16 vCPUs (AMD EPYC), summing to 4.8 min.", "r²SCAN+rVV10 single point with band energies, 5 runs (54 atoms, cell with vacuum): from 44 s (6 k-points, bands at 17 k-points) to 53 s (9 k-points, bands at 20 k-points) on 16 vCPUs (AMD EPYC), summing to 4.0 min.", "r²SCAN+rVV10 single point with band energies (18 atoms, 18 k-points, bands at 1 k-point): 15 s on 4 vCPUs (AMD EPYC).", "HSE06 single point with band energies (18 atoms, 18 k-points, bands at 4 k-points): 24 s on 16 vCPUs (AMD EPYC).", "HSE06 single point, 5 runs (36 atoms, 4 k-points, cell with vacuum): 46 to 57 s each on 16 vCPUs (AMD EPYC), summing to 4.2 min.", "Together these used 9.4 vCPU-hours.", "These runs were for 5 cuts of its faces together."]}}